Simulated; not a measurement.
{"formula": "TiSi2", "space_group": "P6_222", "property": "orbital make-up of the electronic states", "method": {"name": "r²SCAN, with Löwdin's projections of the states", "program": "our DFT code", "known_error": "In our tests on 61 crystals, our DFT code and VASP agreed within 0.05 eV on a centre and 1 point on a share nine times in ten, but another choice of orbitals often changes a share by 10 to 60% of itself, and typically moves a centre by 0.1 eV, or by 0.3 for an early metal's d and 0.7 for a metal's p."}, "notes": ["Our DFT code projects the states on free atoms' orbitals, made orthogonal by Löwdin's method, and our own script averages over energy, so counts and shares are approximate.", "A shell's centre is the mean energy of the middle 80% of its filled states, over all its element's atoms, and its marks are the means around their 10% and 90% points. Its count includes its share of the bonds, so a formally empty shell has one too.", "Energies are from the Fermi level, and states are counted down to −17 eV. A shell may have gaps between its marks, so its centre is a mean and needn't be a level. Weight in a distant band can pull a mark far out, and the centre too.", "Densities of states are of both spins, and are converged to about 5%, except beside narrow peaks and in dips. Those at the Fermi level are averaged over about 0.1 eV, so beside a steep edge they take in its tail.", "The rest of the states lies in shells that aren't named, such as most elements' outer s, or in no orbital, as between the atoms. Most metals' empty p shells aren't projected on, so their neighbours' counts and shares take in part of that weight."], "structure": {"cell": {"a": 4.707, "c": 6.559}, "sites": [["Ti", "3c", 0.5, 0, 0], ["Si", "6i", 0.1616, 0.3232, 0]], "relaxed_in": "r²SCAN", "starting_structure": "a calculated one from the Materials Cloud three-dimensional crystals database, as copied in the data set Massive Atomic Diversity"}, "values": {"filled_shells": {"Ti 3d": {"electrons_per_atom": 3.2, "centre_eV": -1.75, "lower_mark_eV": -6.0, "upper_mark_eV": -0.4}, "Si 3p": {"electrons_per_atom": 2.8, "centre_eV": -3.79, "lower_mark_eV": -9.1, "upper_mark_eV": -0.9}}, "states_at_the_fermi_level_per_eV_per_atom": 0.39, "mean_states_per_eV_per_atom_in_ranges_from_the_fermi_level": {"−1.5 to 0 eV": 0.72, "−0.3 to 0 eV": 0.41, "0 to 0.3 eV": 0.36, "0 to 1.5 eV": 0.34}, "shares_at_the_fermi_level_percent": {"Ti 3d": 67, "Si 3p": 24, "the rest": 9}, "states_at_the_fermi_level_per_eV_per_atom_of_its_element": {"Ti 3d": 0.78, "Si 3p": 0.14}}, "ground_state": {"method": "r²SCAN", "program": "our DFT code", "energy_above_hull_meV_per_atom": 38, "magnetic_order": "none"}, "notes_on_the_results": {"notes": ["Within 1.5 eV of the Fermi level the density of states, per eV and atom and averaged over about 0.1 eV, is highest (1.06) at −0.95 eV. It stays above half of that from −2.12 to −0.43 eV. Within 1.5 eV of the Fermi level it is lowest (0.23) at +0.70 eV.", "The remaining notes are on the crystal's structure and ground state.", "The crystal lies 38 meV per atom above another structure of this formula, one from the Materials Project in space group Cmcm."]}, "run_times": {"this_property": ["Our DFT code, r²SCAN single point with density of states (9 atoms, 486 k-points, 2,560-point k-mesh for the density of states): 60 s on 4 vCPUs (Intel Xeon)."]}}